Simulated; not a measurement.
{"formula": "BaBe2Si2O7", "space_group": "Pmn2_1", "property": "point defect", "of": {"defect": "Si on Be's site"}, "method": {"name": "HSE06 supercell at one k-point, with the atoms held where r²SCAN left them after a search in PBEsol, and corrected for its size", "program": "VASP 6.6.1, with our DFT code for the band gap and the permittivities, and pydefect 0.10.1 for the correction"}, "notes": ["Charges from +2 to −4 were calculated, in a supercell of 96 atoms whose images lie 9.8 Å apart. There, at one mean-value k-point, away from Γ, VASP relaxed 29 defect structures with PBEsol, and then, with r²SCAN, the best at each charge that the defect held. A relaxation stops, often at its first step in the second functional, once it is predicted to gain under 4 meV more in the first or 8 meV in the second, and that gain is counted. One that runs out of steps may have up to 50 meV left. The size correction (after Kumagai and Oba) uses a static permittivity of 8.7 to 9.5 by axis.", "Only the nearest neighbours are listed, so longer bonds may be left out.", "The remaining notes are on the crystal's structure and ground state.", "The gap in r²SCAN is typically 20 to 30% too narrow, by our tests."], "caution": "Some of these results are doubtful; see the notes after them.", "structure": {"cell": {"a": 11.648, "b": 4.918, "c": 4.675}, "sites": [["Ba", "2a", 0, 0.2027, 0], ["Be", "4b", 0.2491, 0.8308, 0.007], ["Si", "4b", 0.1285, 0.675, 0.5209], ["O", "2a", 0, 0.7751, 0.4093], ["O", "4b", 0.133, 0.7302, 0.8603], ["O", "4b", 0.1394, 0.3553, 0.4522], ["O", "4b", 0.2231, 0.8663, 0.3579]], "relaxed_in": "r²SCAN", "starting_structure": "a measured one from the Crystallography Open Database"}, "values": {"host_band_gap_eV": 7.64, "stable_charges": null, "transition_levels": [{"charges": "+2/0", "above_valence_band_eV": 5.18, "below_conduction_band_eV": 2.46}, {"charges": "0/-2", "above_valence_band_eV": 6.6, "below_conduction_band_eV": 1.04}, {"charges": "-2/-4", "above_valence_band_eV": null, "below_conduction_band_eV": null}]}, "ground_state": {"method": "r²SCAN", "program": "our DFT code", "energy_above_hull_meV_per_atom": 0, "magnetic_order": "none"}, "notes_on_the_results": {"notes": ["VASP then ran HSE06 on seven of the defect's structures and on the perfect cell, with the atoms held. Those are the states that were stable in r²SCAN or might become so, and the hybrid hasn't tested any other charge. The valence-band top is the perfect cell's highest level, moved by r²SCAN's step from its k-point to the true top, and the gap of 7.6 eV is HSE06's by our DFT code.", "The study in r²SCAN has these doubts. At a charge of −4, but for the move of the conduction-band bottom to HSE06's, electrons are bound hardly more deeply than in the perfect crystal, if at all, and may lie on the host. So that charge isn't counted. Whether a charge more negative than −2 is stable isn't known, since that turns on an energy that this method can't give. The hybrid ran only on its structures, so a level beside a charge of −4 isn't settled here either.", "As the Fermi level rises through the gap, the defect's charge seems to go from +2 to 0, then −2, then −4. (+2/0) lies 5.18 eV above the valence-band top and 2.46 eV below the conduction-band bottom. It takes more than one electron at once (negative U), and there the charge +1 lies 0.55 eV higher. (0/−2) lies 6.60 eV above the valence-band top and 1.04 eV below the conduction-band bottom. It takes more than one electron at once (negative U), and there the charge −1 lies 0.19 eV higher. (−2/−4) isn't settled, and came out 7.16 eV above the valence-band top and 0.48 eV below the conduction-band bottom. It takes more than one electron at once (negative U), and there the charge −3 lies 0.27 eV higher.", "Counting from the valence-band top, the study from r²SCAN's energies, in the same gap, has (+2/0) at 5.22 eV; (0/−2) at 6.60 eV; (−2/−4) at 7.17 eV. Not all of that study's levels are settled.", "At a charge of +2, it has 4 O at 1.61 to 1.64 Å, where Be had 4 O at 1.59 to 1.68 Å. At a charge of 0, it has 4 O at 1.64 to 1.83 Å, where Be had 4 O at 1.59 to 1.68 Å, and lies 0.4 Å off the site, and one O atom has moved 1.2 Å off its site. At a charge of −2, it has 3 O at 1.67 to 1.78 Å, where Be had 4 O at 1.59 to 1.68 Å (of which 1 O is now 2.81 Å away), and lies 0.7 Å off the site, and one O atom has moved 1.3 Å off its site. At a charge of −4, it has 1 O at 1.94 Å and 2 Si at 2.28 to 2.36 Å, where Be had 4 O at 1.59 to 1.68 Å (of which 3 O are now 2.48 to 2.94 Å away), and lies 1.0 Å off the site, and one O atom has moved 2.3 Å away from the defect's site.", "HSE06 often makes so wide a gap too narrow, by a few tenths of an eV or, in the widest, by over 2 eV, so levels may lie further from one edge or both than is given, and one just inside the true gap may be missed."], "on_the_method": {"known_error": "This sort of defect wasn't checked systematically, but donors' levels deeper than 0.1 eV were 0.3 eV from measured ones on average, and anion vacancies' 0.5 eV."}}, "run_times": {"this_property": ["Our DFT code, r²SCAN single point (24 atoms, 32 k-points): 13 s on 4 vCPUs (AMD EPYC).", "Our DFT code, HSE06 single point with band energies (24 atoms, 18 k-points, bands at 2 k-points): 61 s on 16 vCPUs (AMD EPYC).", "Our DFT code, r²SCAN single point with band energies (24 atoms, 72 k-points, bands at 4 k-points): 24 s on 4 vCPUs (AMD EPYC).", "Our DFT code, r²SCAN DFPT Γ-point phonons, permittivity and Born charges with their ground state (24 atoms, 32 k-points, further k-points of its own for the field's response): 42 s on 16 vCPUs (AMD EPYC).", "pydefect, finite-size charge corrections, 37 runs: 2 to 3 s each on 4 vCPUs, summing to 86 s.", "Its runs, timed or not, include those on the perfect crystal, and the semilocal search for the defect's structures."]}}